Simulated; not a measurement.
{"formula": "SiO2", "space_group": "Immm", "property": "orbital make-up of the electronic states", "method": {"name": "r²SCAN, with Löwdin's projections of the states", "program": "our DFT code", "known_error": "In our tests on 61 crystals, our DFT code and VASP agreed within 0.05 eV on a centre and 1 point on a share nine times in ten, but another choice of orbitals often changes a share by 10 to 60% of itself, and typically moves a centre by 0.1 eV, or by 0.3 for an early metal's d and 0.7 for a metal's p."}, "notes": ["Our DFT code projects the states on free atoms' orbitals, made orthogonal by Löwdin's method, and our own script averages over energy, so counts and shares are approximate.", "A shell's centre is the mean energy of the middle 80% of its filled states, over all its element's atoms, and its marks are the means around their 10% and 90% points. Its count includes its share of the bonds, so a formally empty shell has one too.", "What a shell has below the lowest energy that is counted, as in the 2s bands of N, O and F, is left out, so its count can be short.", "Energies are from the valence-band top, and states are counted down to −12 eV. A shell may have gaps between its marks, so its centre is a mean and needn't be a level. Weight in a distant band can pull a mark far out, and the centre too.", "The shares of the highest filled and the lowest empty state are means over any states that are degenerate with them. Those within 0.3 eV can differ, since a flatter band nearby can outweigh that state.", "The remaining notes are on the crystal's structure and ground state.", "A real form can lie above another if it is made at high pressure or temperature. DFT can also misrank two forms, as r²SCAN puts rutile above anatase, and hcp Co above bcc.", "The gap in r²SCAN is typically 20 to 30% too narrow, by our tests."], "caution": "Some of these results are doubtful; see the notes after them.", "structure": {"cell": {"a": 7.508, "b": 14.223, "c": 18.998}, "sites": [["Si", "4i", 0, 0, 0.1541], ["Si", "8l", 0, 0.2007, 0.0837], ["Si", "8m", 0.2936, 0, 0.2736], ["Si", "16o", 0.2064, 0.202, 0.3248], ["O", "4g", 0, 0.2107, 0], ["O", "4j", 0.5, 0, 0.2505], ["O", "8k", 0.25, 0.25, 0.25], ["O", "8l", 0, 0.0912, 0.1047], ["O", "8l", 0, 0.2176, 0.344], ["O", "8m", 0.176, 0, 0.2028], ["O", "16o", 0.1761, 0.2507, 0.1143], ["O", "16o", 0.2502, 0.4088, 0.1792]], "relaxed_in": "r²SCAN", "starting_structure": "a measured one from the Crystallography Open Database"}, "values": {"filled_shells": {"Si 3p": {"electrons_per_atom": 0.9, "centre_eV": -4.62, "lower_mark_eV": -6.9, "upper_mark_eV": -1.8}, "O 2p": {"electrons_per_atom": 5.2, "centre_eV": -2.73, "lower_mark_eV": -6.9, "upper_mark_eV": -0.4}}, "shares_within_0.3_eV_of_the_valence_band_top_percent": {"O 2p": 98, "Si 3p": 1, "the rest": 1}, "shares_within_0.3_eV_of_the_conduction_band_bottom_percent": {"Si 3p": 7, "O 2p": 3, "the rest": 90}, "shares_of_the_highest_filled_state_percent": {"O 2p": 99, "the rest": 1}, "shares_of_the_lowest_empty_state_percent": {"O 2p": 2, "Si 3p": 1, "the rest": 97}}, "ground_state": {"method": "r²SCAN", "program": "our DFT code", "energy_above_hull_meV_per_atom": 19, "magnetic_order": "none"}, "notes_on_the_results": {"notes": ["The rest of the states lies in shells that aren't named, such as most elements' outer s, or in no orbital, as between the atoms. At the conduction-band bottom it is so large that the named shells are a poor description.", "The remaining notes are on the crystal's structure and ground state.", "The crystal lies 19 meV per atom above another structure of this formula, a measured one (COD 9005017) in space group P3_221."]}, "run_times": {"this_property": ["Our DFT code, r²SCAN single point with density of states (54 atoms, 4×4×4 k-mesh, 9×9×9 k-mesh for the density of states): 5.8 min on 16 vCPUs (AMD EPYC)."]}}